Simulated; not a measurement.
{"formula": "AuBO3", "space_group": "P2_1/c", "property": "spin–orbit splittings at the band edges", "method": {"name": "r²SCAN with spin–orbit coupling", "program": "dft", "known_error": "In our tests on 11 semiconductors with no atom heavier than tellurium, r²SCAN's split-off energies were typically 5% under the measured ones (in Carrier and Wei, arXiv:cond-mat/0403409), while its gaps are usually too narrow, and its spin splittings have had only one test against measurement (Sakano et al., arXiv:1205.3005)."}, "notes": ["The bands, and so the gap, were made self-consistent with spin–orbit coupling, with no atom moved.", "The crystal has an inversion, which with time reversal keeps every level twofold, so no band's spins are split.", "Coordinates of k are in the reciprocal axes of the conventional cell.", "The remaining notes are on the crystal's structure and ground state.", "In our tests on compounds of Rh, Ir, Pd, Pt or Au with oxygen or a halogen, the gap in r²SCAN+rVV10 was typically 30 to 50% narrower than HSE06's, which may itself be too wide."], "values": {"r²SCAN_gap_without_the_coupling_eV": 1.48, "r²SCAN_gap_with_the_coupling_eV": 1.48, "valence_top_at": "near k = (0.5, 0.25, 0)", "conduction_bottom_at": "near k = (0.5, 0.46, 0)", "valence_spin_splitting_meV": 0, "valence_spin_splitting_coefficient_α_eV_Å": 0, "conduction_spin_splitting_meV": 0, "conduction_spin_splitting_coefficient_α_eV_Å": 0}, "structure": {"cell": {"a": 7.875, "b": 4.627, "c": 6.95, "beta": 113.85}, "sites": [["Au", "4e", 0.2476, 0.2491, 0.4046], ["B", "4e", 0.2458, 0.7268, 0.1534], ["O", "4e", 0.134, 0.5941, 0.2318], ["O", "4e", 0.2396, 0.0339, 0.1502], ["O", "4e", 0.3599, 0.5978, 0.0774]], "relaxed_in": "r²SCAN+rVV10", "starting_structure": "a calculated one from the Open Quantum Materials Database"}, "ground_state": {"method": "r²SCAN+rVV10", "program": "dft", "energy_above_hull_meV_per_atom": 87, "magnetic_order": "none"}, "notes_on_the_results": {"notes": ["Without the coupling, neither edge is a threefold level that lies clear of the other bands, so no split-off energy is given."]}, "run_times": {"this_property": ["r²SCAN single point (20 atoms, 40 k-points): 9 s on 4 vCPUs (AMD EPYC).", "r²SCAN single point (20 atoms, 168 k-points): 10 s on 16 vCPUs (AMD EPYC).", "r²SCAN single point with band energies, 2 runs (20 atoms, 40 k-points): 9 s (bands at 61 k-points) and 11 s (bands at 110 k-points) on 16 vCPUs (AMD EPYC).", "r²SCAN single point with band energies (20 atoms, 40 k-points, bands at 33 k-points): 14 s on 4 vCPUs (AMD EPYC).", "r²SCAN+SOC single point with band energies (20 atoms, 40 k-points, with a search for the band edges over many further k-points): 14 s on 16 vCPUs (AMD EPYC).", "Together these used 13 vCPU-minutes."]}}